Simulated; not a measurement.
{"formula": "Yb2O2Se", "space_group": "P-3m1", "property": "band gap", "method": {"name": "HSE06, without phonons or spin–orbit coupling", "program": "dft", "known_error": "We have no test on such magnets, and in our tests on 44 magnetic insulators of 3d metals HSE06 missed the measured gap by 0.7 eV on average."}, "notes": ["The least direct gap is taken within one spin.", "HSE06 with spin–orbit coupling isn't set up here for magnets.", "Spin–orbit coupling, which is left out, splits a partly filled f shell, and may change this gap markedly.", "The remaining notes are on the crystal's structure and ground state.", "r²SCAN binds trivalent Yb too weakly, by about 0.6 eV for each Yb atom beyond its usual error, and divalent YbCl₂ by 0.4, in our tests against measurement. It also puts Yb's filled 4f levels too high, which narrows the gap of a compound of divalent Yb or closes it.", "r²SCAN can give a metal moments that are too large, or that the real one lacks, and can choose the wrong order."], "caution": "The crystal's structure or ground state is in some doubt; see the notes after the results.", "values": {"band_gap_eV": 1.51, "gap_type": "indirect", "valence_top_at": "A", "conduction_bottom_at": "Γ", "least_direct_gap_eV": 1.59, "least_direct_gap_at": "Γ", "band_gap_with_spin_orbit_eV": null, "sizes_of_the_largest_moments_within_atomic_spheres_μB": {"Yb": 0.98}}, "measured": ["Measured: ordered moment 1.6 μB (for Yb, 1.5 K)."], "structure": {"cell": {"a": 3.748, "c": 6.832}, "sites": [["Yb", "2d", "1/3", "2/3", 0.2958], ["O", "2d", "1/3", "2/3", 0.6255], ["Se", "1a", 0, 0, 0]], "relaxed_in": "r²SCAN", "starting_structure": "a measured one from the Crystallography Open Database"}, "ground_state": {"method": "r²SCAN", "program": "dft", "energy_above_hull_meV_per_atom": 0, "band_gap_eV": 0.0, "band_gap_with_spin_orbit_eV": 0.0, "magnetic_order": "ferromagnetic", "kind_of_order_is_decided_in_this_method": false}, "notes_on_the_results": {"notes": ["Both edges belong to the minority spin.", "The structure was relaxed as a metal's, since r²SCAN leaves it no gap.", "The remaining notes are on the crystal's structure and ground state.", "The magnetic order is undecided, since the lowest states are too close to rank with confidence.", "With an open 4f shell on Yb, the crystal may really have a gap: in our tests r²SCAN left none in NaYbS₂, to which HSE06 gave 2.2 eV."]}, "run_times": {"this_property": ["HSE06 single point with band energies, 2 runs (5 atoms, 196 k-points, spin-polarised): 2.1 min (bands at 4 k-points) and 3.2 min (bands at 9 k-points) on 16 vCPUs (AMD EPYC)."]}}